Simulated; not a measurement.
{"formula": "Bi25FeO39", "space_group": "P1", "property": "electric field gradients and quadrupole couplings", "method": {"name": "r²SCAN+U (U = 2.5 eV on Fe)", "program": "dft", "known_error": "In our tests on 74 crystals, none a known magnet or with a U, 83 quadrupole couplings lay typically 10% from the measured ones, but small ones can be far off, and in four salts with nearly degenerate d orbitals Fe's Mössbauer splittings were mostly 1.6 to 3 times too large."}, "notes": ["The gradients are for atoms at rest. Vzz is the tensor's principal value of largest size. A coupling is the size of eQVzz/h, for the isotope's tabulated quadrupole moment Q (Stone, IAEA, INDC(NDS)-0833, 2021, and for Bi arXiv:2503.19488). A site's number counts its element's sites in the structure's order. The gradients are calculated with harder PAW data than usual, which can change the gradients at elements other than Bi by about a tenth.", "Spin–orbit coupling is left out, which can move the gradients at and beside Bi. In our tests it moved some heavy elements' by next to nothing, and Bi's in Bi₂Se₃ by over half.", "The gradients are those of the magnetic state, whose order, uneven filling of the orbitals or slight distortion can give a site a gradient or an asymmetry that the structure's symmetry forbids. Where it makes a site's atoms differ, the largest is given. An NQR line leaves out the hyperfine field of that order, which would split it.", "The remaining notes are on the crystal's structure and ground state.", "In our tests on oxides, the gap in r²SCAN with a U missed measured ones by 0.5 eV on average, and was about as often too wide as too narrow.", "With spin–orbit coupling a gap in r²SCAN+U is usually too narrow, so it needn't be nearer the real one than the gap without.", "r²SCAN+U can choose the wrong magnetic order, or give one to a crystal that really has none."], "caution": "Some of these results are doubtful; see the notes after them.", "structure": {"cell": {"a": 8.887, "b": 8.921, "c": 14.414, "alpha": 90.49, "beta": 90.36, "gamma": 109.79}, "sites": [["Bi", "1a", 0, 0, 0], ["Bi", "1a", -0.01, 0.3261, 0.5183], ["Bi", "1a", 0.0308, 0.6729, 0.6738], ["Bi", "1a", 0.0937, 0.623, 0.9246], ["Bi", "1a", 0.1634, 0.8282, 0.1888], ["Bi", "1a", 0.2047, 0.1939, 0.3291], ["Bi", "1a", 0.2453, 0.0738, 0.5764], ["Bi", "1a", 0.2569, 0.7327, 0.4355], ["Bi", "1a", 0.2846, 0.4204, 0.7581], ["Bi", "1a", 0.3454, 0.046, 0.8391], ["Bi", "1a", 0.3504, 0.3796, 0.0089], ["Bi", "1a", 0.4433, 0.5926, 0.2379], ["Bi", "1a", 0.49, 0.828, 0.6708], ["Bi", "1a", 0.4946, 0.4812, 0.5019], ["Bi", "1a", 0.5026, 0.8368, 0.0179], ["Bi", "1a", 0.541, 0.185, 0.1676], ["Bi", "1a", 0.5926, 0.12, 0.4165], ["Bi", "1a", 0.6538, 0.3269, 0.6891], ["Bi", "1a", 0.7099, 0.6761, 0.851], ["Bi", "1a", 0.7538, 0.2558, 0.9381], ["Bi", "1a", 0.798, 0.929, 0.2475], ["Bi", "1a", 0.8203, 0.866, 0.51], ["Bi", "1a", 0.843, 0.5467, 0.3376], ["Bi", "1a", 0.9153, 0.0823, 0.7454], ["Bi", "1a", 0.9971, 0.359, 0.1577], ["Fe", "1a", 0.7666, 0.6034, 0.0903], ["O", "1a", 0.0087, 0.1048, 0.2117], ["O", "1a", 0.0164, 0.6071, 0.4571], ["O", "1a", 0.0899, 0.316, 0.033], ["O", "1a", 0.1557, 1.0016, 0.7071], ["O", "1a", 0.1839, 0.6657, 0.7817], ["O", "1a", 0.1971, 0.1483, 0.9043], ["O", "1a", 0.2109, 0.6628, 0.2732], ["O", "1a", 0.2584, 0.7218, 0.5933], ["O", "1a", 0.2652, 0.8315, 0.9737], ["O", "1a", 0.2743, 0.3145, 0.593], ["O", "1a", 0.293, 0.3559, 0.2216], ["O", "1a", 0.3096, 0.0343, 0.2795], ["O", "1a", 0.3198, 0.5276, 0.4203], ["O", "1a", 0.3323, 0.5265, 0.9018], ["O", "1a", 0.3862, 0.6044, 0.0928], ["O", "1a", 0.4486, 0.2848, 0.4048], ["O", "1a", 0.4567, 0.2937, 0.7885], ["O", "1a", 0.4763, 0.9263, 0.1482], ["O", "1a", 0.4805, 0.0977, 0.6043], ["O", "1a", 0.4895, 0.5904, 0.7091], ["O", "1a", 0.5197, 0.1104, 0.9624], ["O", "1a", 0.5748, 0.8015, 0.5374], ["O", "1a", 0.651, 0.5063, 0.1972], ["O", "1a", 0.663, 0.502, 0.9809], ["O", "1a", 0.69, 0.6428, 0.4049], ["O", "1a", 0.6877, 0.1816, 0.2803], ["O", "1a", 0.702, 0.1604, 0.7724], ["O", "1a", 0.7574, 0.3284, 0.4715], ["O", "1a", 0.7688, 0.2242, 0.0928], ["O", "1a", 0.7829, 0.8214, 0.0948], ["O", "1a", 0.7698, 0.8494, 0.7226], ["O", "1a", 0.8127, 0.529, 0.7836], ["O", "1a", 0.825, 0.0414, 0.9188], ["O", "1a", 0.8197, 0.0204, 0.4035], ["O", "1a", 0.8832, 0.098, 0.5926], ["O", "1a", 0.9568, 0.7928, 0.9043], ["O", "1a", 0.9577, 0.7945, 0.2856], ["O", "1a", 0.9657, 0.419, 0.6476], ["O", "1a", 0.9758, 0.5903, 0.099]], "relaxed_in": "r²SCAN+U (U = 2.5 eV on Fe)", "starting_structure": "a calculated one from the Materials Project"}, "values": {"sites": {"Bi1": {"Vzz_1e21_V_per_m2": -63.2, "asymmetry": 0.13, "Vzz_axis": "at 17° to its shortest bond (to O)", "isotope": "209Bi", "quadrupole_coupling_size_MHz": 645, "highest_NQR_line_MHz": 107}, "Bi2": {"Vzz_1e21_V_per_m2": -59.5, "asymmetry": 0.29, "Vzz_axis": "at 26° to its shortest bond (to O)", "isotope": "209Bi", "quadrupole_coupling_size_MHz": 607, "highest_NQR_line_MHz": 100}, "Bi3": {"Vzz_1e21_V_per_m2": -61.5, "asymmetry": 0.3, "Vzz_axis": "at 25° to its shortest bond (to O)", "isotope": "209Bi", "quadrupole_coupling_size_MHz": 628, "highest_NQR_line_MHz": 104}, "Bi4": {"Vzz_1e21_V_per_m2": -59.4, "asymmetry": 0.34, "Vzz_axis": "at 21° to its shortest bond (to O)", "isotope": "209Bi", "quadrupole_coupling_size_MHz": 606, "highest_NQR_line_MHz": 100}, "Bi5": {"Vzz_1e21_V_per_m2": -67.5, "asymmetry": 0.22, "Vzz_axis": "at 17° to its shortest bond (to O)", "isotope": "209Bi", "quadrupole_coupling_size_MHz": 689, "highest_NQR_line_MHz": 114}, "Bi6": {"Vzz_1e21_V_per_m2": -60.6, "asymmetry": 0.58, "Vzz_axis": "at 39° to its shortest bond (to O)", "isotope": "209Bi", "quadrupole_coupling_size_MHz": 618, "highest_NQR_line_MHz": 100}, "Bi7": {"Vzz_1e21_V_per_m2": -52.2, "asymmetry": 0.13, "Vzz_axis": "at 56° to its shortest bond (to O)", "isotope": "209Bi", "quadrupole_coupling_size_MHz": 533, "highest_NQR_line_MHz": 88.7}, "Bi8": {"Vzz_1e21_V_per_m2": -58.5, "asymmetry": 0.59, "Vzz_axis": "at 41° to its shortest bond (to O)", "isotope": "209Bi", "quadrupole_coupling_size_MHz": 597, "highest_NQR_line_MHz": 96.7}, "Bi9": {"Vzz_1e21_V_per_m2": -66.6, "asymmetry": 0.21, "Vzz_axis": "at 18° to its shortest bond (to O)", "isotope": "209Bi", "quadrupole_coupling_size_MHz": 680, "highest_NQR_line_MHz": 113}, "Bi10": {"Vzz_1e21_V_per_m2": -69.4, "asymmetry": 0.11, "Vzz_axis": "at 17° to its shortest bond (to O)", "isotope": "209Bi", "quadrupole_coupling_size_MHz": 708, "highest_NQR_line_MHz": 118}, "Bi11": {"Vzz_1e21_V_per_m2": -65.3, "asymmetry": 0.23, "Vzz_axis": "at 19° to its shortest bond (to O)", "isotope": "209Bi", "quadrupole_coupling_size_MHz": 667, "highest_NQR_line_MHz": 111}, "Bi12": {"Vzz_1e21_V_per_m2": -52.8, "asymmetry": 0.05, "Vzz_axis": "at 28° to its shortest bond (to O)", "isotope": "209Bi", "quadrupole_coupling_size_MHz": 539, "highest_NQR_line_MHz": 89.7}, "Bi13": {"Vzz_1e21_V_per_m2": -47.9, "asymmetry": 0.28, "Vzz_axis": "at 28° to its shortest bond (to O)", "isotope": "209Bi", "quadrupole_coupling_size_MHz": 489, "highest_NQR_line_MHz": 81.0}, "Bi14": {"Vzz_1e21_V_per_m2": -54.9, "asymmetry": 0.14, "Vzz_axis": "at 27° to its shortest bond (to O)", "isotope": "209Bi", "quadrupole_coupling_size_MHz": 561, "highest_NQR_line_MHz": 93.3}, "Bi15": {"Vzz_1e21_V_per_m2": -61.8, "asymmetry": 0.39, "Vzz_axis": "at 23° to its shortest bond (to O)", "isotope": "209Bi", "quadrupole_coupling_size_MHz": 631, "highest_NQR_line_MHz": 104}, "Bi16": {"Vzz_1e21_V_per_m2": -58.8, "asymmetry": 0.3, "Vzz_axis": "at 25° to its shortest bond (to O)", "isotope": "209Bi", "quadrupole_coupling_size_MHz": 600, "highest_NQR_line_MHz": 99.3}, "Bi17": {"Vzz_1e21_V_per_m2": -60.0, "asymmetry": 0.42, "Vzz_axis": "at 30° to its shortest bond (to O)", "isotope": "209Bi", "quadrupole_coupling_size_MHz": 612, "highest_NQR_line_MHz": 101}, "Bi18": {"Vzz_1e21_V_per_m2": -66.1, "asymmetry": 0.09, "Vzz_axis": "at 17° to its shortest bond (to O)", "isotope": "209Bi", "quadrupole_coupling_size_MHz": 674, "highest_NQR_line_MHz": 112}, "Bi19": {"Vzz_1e21_V_per_m2": -64.9, "asymmetry": 0.1, "Vzz_axis": "at 17° to its shortest bond (to O)", "isotope": "209Bi", "quadrupole_coupling_size_MHz": 662, "highest_NQR_line_MHz": 110}, "Bi20": {"Vzz_1e21_V_per_m2": -63.9, "asymmetry": 0.23, "Vzz_axis": "at 19° to its shortest bond (to O)", "isotope": "209Bi", "quadrupole_coupling_size_MHz": 652, "highest_NQR_line_MHz": 108}, "Bi21": {"Vzz_1e21_V_per_m2": -66.9, "asymmetry": 0.09, "Vzz_axis": "at 17° to its shortest bond (to O)", "isotope": "209Bi", "quadrupole_coupling_size_MHz": 682, "highest_NQR_line_MHz": 114}, "Bi22": {"Vzz_1e21_V_per_m2": -61.1, "asymmetry": 0.69, "Vzz_axis": "at 39° to its shortest bond (to O)", "isotope": "209Bi", "quadrupole_coupling_size_MHz": 624, "highest_NQR_line_MHz": 99.8}, "Bi23": {"Vzz_1e21_V_per_m2": -62.3, "asymmetry": 0.23, "Vzz_axis": "at 20° to its shortest bond (to O)", "isotope": "209Bi", "quadrupole_coupling_size_MHz": 635, "highest_NQR_line_MHz": 105}, "Bi24": {"Vzz_1e21_V_per_m2": -71.1, "asymmetry": 0.05, "Vzz_axis": "at 15° to its shortest bond (to O)", "isotope": "209Bi", "quadrupole_coupling_size_MHz": 725, "highest_NQR_line_MHz": 121}, "Bi25": {"Vzz_1e21_V_per_m2": -65.1, "asymmetry": 0.1, "Vzz_axis": "at 20° to its shortest bond (to O)", "isotope": "209Bi", "quadrupole_coupling_size_MHz": 665, "highest_NQR_line_MHz": 111}, "Fe": {"Vzz_1e21_V_per_m2": -2.14, "asymmetry": 0.42}, "O1": {"Vzz_1e21_V_per_m2": 6.43, "asymmetry": 0.68, "isotope": "17O", "quadrupole_coupling_size_MHz": 3.98, "highest_NQR_line_MHz": 1.11}, "O2": {"Vzz_1e21_V_per_m2": 6.11, "asymmetry": 0.62, "isotope": "17O", "quadrupole_coupling_size_MHz": 3.78, "highest_NQR_line_MHz": 1.07}, "O3": {"Vzz_1e21_V_per_m2": 6.74, "asymmetry": 0.68, "isotope": "17O", "quadrupole_coupling_size_MHz": 4.17, "highest_NQR_line_MHz": 1.17}, "O4": {"Vzz_1e21_V_per_m2": 7.13, "asymmetry": 0.28, "isotope": "17O", "quadrupole_coupling_size_MHz": 4.41, "highest_NQR_line_MHz": 1.3}, "O5": {"Vzz_1e21_V_per_m2": 6.16, "asymmetry": 0.78, "isotope": "17O", "quadrupole_coupling_size_MHz": 3.82, "highest_NQR_line_MHz": 1.05}, "O6": {"Vzz_1e21_V_per_m2": 6.08, "asymmetry": 0.8, "isotope": "17O", "quadrupole_coupling_size_MHz": 3.76, "highest_NQR_line_MHz": 1.03}, "O7": {"Vzz_1e21_V_per_m2": 6.32, "asymmetry": 0.65, "isotope": "17O", "quadrupole_coupling_size_MHz": 3.91, "highest_NQR_line_MHz": 1.1}, "O8": {"Vzz_1e21_V_per_m2": -5.66, "asymmetry": 0.11, "isotope": "17O", "quadrupole_coupling_size_MHz": 3.51, "highest_NQR_line_MHz": 1.05}, "O9": {"Vzz_1e21_V_per_m2": 6.44, "asymmetry": 0.73, "isotope": "17O", "quadrupole_coupling_size_MHz": 3.99, "highest_NQR_line_MHz": 1.1}, "O10": {"Vzz_1e21_V_per_m2": 6.41, "asymmetry": 0.42, "isotope": "17O", "quadrupole_coupling_size_MHz": 3.97, "highest_NQR_line_MHz": 1.15}, "O11": {"Vzz_1e21_V_per_m2": 7.91, "asymmetry": 0.71, "isotope": "17O", "quadrupole_coupling_size_MHz": 4.9, "highest_NQR_line_MHz": 1.36}, "O12": {"Vzz_1e21_V_per_m2": 6.03, "asymmetry": 0.61, "isotope": "17O", "quadrupole_coupling_size_MHz": 3.73, "highest_NQR_line_MHz": 1.05}, "O13": {"Vzz_1e21_V_per_m2": 7.49, "asymmetry": 0.8, "isotope": "17O", "quadrupole_coupling_size_MHz": 4.64, "highest_NQR_line_MHz": 1.27}, "O14": {"Vzz_1e21_V_per_m2": 5.84, "asymmetry": 0.86, "isotope": "17O", "quadrupole_coupling_size_MHz": 3.61, "highest_NQR_line_MHz": 0.978}, "O15": {"Vzz_1e21_V_per_m2": -6.52, "asymmetry": 0.38, "isotope": "17O", "quadrupole_coupling_size_MHz": 4.04, "highest_NQR_line_MHz": 1.18}, "O16": {"Vzz_1e21_V_per_m2": -5.76, "asymmetry": 0.48, "isotope": "17O", "quadrupole_coupling_size_MHz": 3.57, "highest_NQR_line_MHz": 1.03}, "O17": {"Vzz_1e21_V_per_m2": -6.49, "asymmetry": 0.04, "isotope": "17O", "quadrupole_coupling_size_MHz": 4.02, "highest_NQR_line_MHz": 1.21}, "O18": {"Vzz_1e21_V_per_m2": 6.16, "asymmetry": 0.78, "isotope": "17O", "quadrupole_coupling_size_MHz": 3.81, "highest_NQR_line_MHz": 1.05}, "O19": {"Vzz_1e21_V_per_m2": 7.41, "asymmetry": 0.25, "isotope": "17O", "quadrupole_coupling_size_MHz": 4.59, "highest_NQR_line_MHz": 1.36}, "O20": {"Vzz_1e21_V_per_m2": 6.5, "asymmetry": 0.74, "isotope": "17O", "quadrupole_coupling_size_MHz": 4.02, "highest_NQR_line_MHz": 1.11}, "O21": {"Vzz_1e21_V_per_m2": 5.68, "asymmetry": 0.82, "isotope": "17O", "quadrupole_coupling_size_MHz": 3.52, "highest_NQR_line_MHz": 0.957}, "O22": {"Vzz_1e21_V_per_m2": 7.25, "asymmetry": 0.82, "isotope": "17O", "quadrupole_coupling_size_MHz": 4.49, "highest_NQR_line_MHz": 1.22}, "O23": {"Vzz_1e21_V_per_m2": 2.06, "asymmetry": 0.85, "isotope": "17O", "quadrupole_coupling_size_MHz": 1.28, "highest_NQR_line_MHz": 0.346}, "O24": {"Vzz_1e21_V_per_m2": -1.53, "asymmetry": 0.87, "isotope": "17O", "quadrupole_coupling_size_MHz": 0.944, "highest_NQR_line_MHz": 0.255}, "O25": {"Vzz_1e21_V_per_m2": 6.09, "asymmetry": 0.77, "isotope": "17O", "quadrupole_coupling_size_MHz": 3.77, "highest_NQR_line_MHz": 1.04}, "O26": {"Vzz_1e21_V_per_m2": 6.65, "asymmetry": 0.75, "isotope": "17O", "quadrupole_coupling_size_MHz": 4.12, "highest_NQR_line_MHz": 1.13}, "O27": {"Vzz_1e21_V_per_m2": 6.09, "asymmetry": 0.83, "isotope": "17O", "quadrupole_coupling_size_MHz": 3.77, "highest_NQR_line_MHz": 1.03}, "O28": {"Vzz_1e21_V_per_m2": 6.09, "asymmetry": 0.86, "isotope": "17O", "quadrupole_coupling_size_MHz": 3.77, "highest_NQR_line_MHz": 1.02}, "O29": {"Vzz_1e21_V_per_m2": -6.37, "asymmetry": 0.35, "isotope": "17O", "quadrupole_coupling_size_MHz": 3.94, "highest_NQR_line_MHz": 1.16}, "O30": {"Vzz_1e21_V_per_m2": -1.85, "asymmetry": 0.77, "isotope": "17O", "quadrupole_coupling_size_MHz": 1.14, "highest_NQR_line_MHz": 0.314}, "O31": {"Vzz_1e21_V_per_m2": 6.04, "asymmetry": 0.67, "isotope": "17O", "quadrupole_coupling_size_MHz": 3.74, "highest_NQR_line_MHz": 1.04}, "O32": {"Vzz_1e21_V_per_m2": 5.91, "asymmetry": 0.82, "isotope": "17O", "quadrupole_coupling_size_MHz": 3.66, "highest_NQR_line_MHz": 0.996}, "O33": {"Vzz_1e21_V_per_m2": 6.54, "asymmetry": 0.69, "isotope": "17O", "quadrupole_coupling_size_MHz": 4.05, "highest_NQR_line_MHz": 1.13}, "O34": {"Vzz_1e21_V_per_m2": 5.97, "asymmetry": 0.66, "isotope": "17O", "quadrupole_coupling_size_MHz": 3.7, "highest_NQR_line_MHz": 1.03}, "O35": {"Vzz_1e21_V_per_m2": -5.8, "asymmetry": 0.24, "isotope": "17O", "quadrupole_coupling_size_MHz": 3.59, "highest_NQR_line_MHz": 1.06}, "O36": {"Vzz_1e21_V_per_m2": -6.64, "asymmetry": 0.14, "isotope": "17O", "quadrupole_coupling_size_MHz": 4.11, "highest_NQR_line_MHz": 1.23}, "O37": {"Vzz_1e21_V_per_m2": -6.38, "asymmetry": 0.07, "isotope": "17O", "quadrupole_coupling_size_MHz": 3.95, "highest_NQR_line_MHz": 1.18}, "O38": {"Vzz_1e21_V_per_m2": 6.63, "asymmetry": 0.72, "isotope": "17O", "quadrupole_coupling_size_MHz": 4.1, "highest_NQR_line_MHz": 1.14}, "O39": {"Vzz_1e21_V_per_m2": 2.16, "asymmetry": 0.91, "isotope": "17O", "quadrupole_coupling_size_MHz": 1.33, "highest_NQR_line_MHz": 0.358}}}, "ground_state": {"method": "r²SCAN+U", "program": "dft", "energy_above_hull_meV_per_atom": 5, "magnetic_order": "ferromagnetic", "kind_of_order_is_decided_in_this_method": false}, "notes_on_the_results": {"notes": ["By Löwdin's projections, Bi10's p orbital along the axis of Vzz holds 0.68 electrons, and the two across it 0.53 each on average; Bi24's p orbital along the axis of Vzz holds 0.68 electrons, and the two across it 0.53 each on average; Bi5's p orbital along the axis of Vzz holds 0.68 electrons, and the two across it 0.53 each on average. These counts move charge from anions to cations, so they compare only between sites with like neighbours, and to about 0.03 electron. In our tests an imbalance of under 0.2 electron followed the gradient poorly.", "Where the asymmetry is near 1, Vzz's sign and axis say little.", "The remaining notes are on the crystal's structure and ground state.", "The magnetic order is undecided, since the lowest states are too close to rank with confidence. The spins lie 8.9 Å or more apart and hardly couple, so they would be paramagnetic at all but the lowest temperatures.", "The ground state's band edges weren't searched for again with spin–orbit coupling, so its gap with that may be too wide."]}, "run_times": {"this_property": ["r²SCAN+U single point with electric field gradients (65 atoms, 48 k-points, spin-polarised, 800 eV cutoff): 13 min on 32 vCPUs (Intel Xeon).", "r²SCAN+U single point (65 atoms, 48 k-points, spin-polarised): 20 min on 16 vCPUs (AMD EPYC).", "Together these used 12 vCPU-hours."]}}